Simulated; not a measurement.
{"formula": "TlPbCo2Cl8", "space_group": "R-3", "property": "relaxed structure and formation energy", "method": {"name": "r²SCAN+U+rVV10 (U = 2.3 eV on Co)", "program": "dft", "known_error": "On oxides and halides with a U in our tests, it missed measured formation enthalpies by 0.03 eV per atom and volumes by 2% on average. Its competing phases and elements may have used any of our builds. Put on one zero, their energies agreed within 0.13 meV per atom in nine of ten, but about one magnetic run in fifty ended in another state."}, "notes": ["A learned potential took the relaxation's first steps, and DFT finished it. No distortion of lower symmetry was looked for, except any that an order of spins or orbitals brings, so the crystal may be unstable against one.", "The values with spin–orbit coupling rest on a further run, with no atom moved and the spins started along c. All the others leave it out. In our tests on four compounds of Pb, formation energies lay 0.12 eV per atom below measured enthalpies on average without the coupling, and 0.03 below with it.", "The hull is built from a list of measured and predicted phases of these elements, in the same method. Most of those were relaxed by a learned potential and then loosely by DFT, which in a few left the potential's cell as it was.", "The energies of the metals with a U, and of O₂, F₂ and Cl₂, each have a shift that is fitted to measured formation enthalpies.", "The states at the Fermi level are averaged over about 0.1 eV.", "A label such as Cl1 counts that element's sites, in the structure's order.", "The formation energy is relative to hcp Tl, fcc Pb, Co's fitted energy and Cl₂'s fitted energy.", "Our list of phases has no other structure of this formula, so none was compared.", "r²SCAN+U+rVV10 can choose the wrong magnetic order, or give one to a crystal that really has none."], "caution": "Some of these results are doubtful; see the notes after them.", "values": {"formation_energy_eV_per_atom": -0.992, "energy_above_hull_meV_per_atom": 130, "band_gap_eV": 0.0, "states_at_fermi_level_per_eV_per_atom": 0.34, "unenhanced_sommerfeld_coefficient_mJ_per_K2_per_mol_of_atoms": 0.8, "density_g_per_cm3": 4.29, "volume_Å3_per_atom": 26.23, "magnetic_order": "ferromagnetic", "kind_of_order_is_decided_in_this_method": false, "net_moment_μB_per_formula_unit": 6.73, "formation_energy_with_spin_orbit_eV_per_atom": -0.951, "band_gap_with_spin_orbit_eV": 0.0, "states_at_fermi_level_with_spin_orbit_per_eV_per_atom": 0.33, "dimensions_of_bonding": 3, "is_polar": false, "nearest_neighbours_Å": {"Co–Cl": 2.2, "Pb–Cl": 2.79, "Tl–Cl": 3.48}, "neighbours": {"Tl": "12 Cl (6 at 3.48 and 6 at 3.68 Å) [TlCl₁₂ cuboctahedron]", "Pb": "6 Cl at 2.79 Å [PbCl₆ octahedron]", "Co": "4 Cl (1 at 2.20 and 3 at 2.26 Å) [CoCl₄ tetrahedron]", "Cl1": "1 Co at 2.20 Å and 3 Tl at 3.68 Å", "Cl2": "1 Co at 2.26 Å, 1 Pb at 2.79 Å (Co–Cl–Pb 119°) and 1 Tl at 3.48 Å"}, "lowest_mixture_of_other_formulas": [{"formula": "CoCl2", "space_group": "R-3m", "share_of_atoms": 0.5, "formation_energy_eV_per_atom": -1.06, "structure_is_from": "the Materials Project"}, {"formula": "PbCl2", "space_group": "Pnma", "share_of_atoms": 0.25, "formation_energy_eV_per_atom": -1.389, "structure_is_from": "the Materials Project"}, {"formula": "Tl2Cl3", "space_group": "Pnma", "share_of_atoms": 0.139, "formation_energy_eV_per_atom": -1.08, "structure_is_from": "the Materials Project"}, {"formula": "TlCl3", "space_group": "C2/m", "share_of_atoms": 0.111, "formation_energy_eV_per_atom": -0.855, "structure_is_from": "the Materials Project"}], "energy_above_that_mixture_meV_per_atom": 130}, "structure": {"cell": {"a": 6.38, "c": 26.786}, "sites": [["Tl", "3a", 0, 0, 0], ["Pb", "3b", 0, 0, 0.5], ["Co", "6c", 0, 0, 0.2538], ["Cl", "6c", 0, 0, 0.3358], ["Cl", "18f", -0.017, 0.3496, 0.4403]], "relaxed_in": "r²SCAN+U+rVV10 (U = 2.3 eV on Co)", "before_relaxation": {"source": "a calculated one from the Alexandria database", "space_group": "R-3", "cell": {"a": 6.564, "c": 28.33}, "sites": [["Tl", "3a", 0, 0, 0], ["Pb", "3b", 0, 0, 0.5], ["Co", "6c", 0, 0, 0.2531], ["Cl", "6c", 0, 0, 0.3297], ["Cl", "18f", 0, 0.3599, 0.4391]]}}, "notes_on_the_results": {"notes": ["Another state ties with parallel spins, which are shown by convention.", "Through its 12 Cl, Tl shares edges with 6 Tl and 6 Co, and corners with 6 Pb. Through its 6 Cl, Pb shares corners with 6 Tl and 6 Co. Through its 4 Cl, Co shares edges with 3 Tl, and corners with 3 Pb.", "The magnetic order is undecided, since the lowest states are too close to rank with confidence.", "Occupations of the d shells' natural orbitals, out of 1 for each spin, with U = 2.3 eV on Co: Co, majority 1.00 × 2, 0.99 × 3 and minority 0.94 × 2, 0.15, 0.12 × 2.", "The electrons with a U may settle in several states, and this is the lowest that a search found in this cell.", "Its Fermi level lies about 0.3 eV below a gap of about 2.7 eV, with 1 hole between them for every 12 atoms.", "The crystal comes out as a metal with its U, which suits insulators: a U favours moments, and an order of charges or orbitals that would open a gap can be missed."]}, "run_times": {"relaxation_and_ground_state": ["The learned potential PET-OMat, first guess at the structure, which DFT may not use (12 atoms): 9 s on 4 vCPUs (Intel Xeon).", "r²SCAN+U+rVV10 single point, 7 runs (12 atoms, spin-polarised): from 9 s (25 k-points, light settings) to 74 s (32 k-points) on 4 vCPUs, summing to 3.7 min.", "r²SCAN+U+rVV10 single point, 13 runs (spin-polarised, light settings): from 16 s (12 atoms, 81 k-points) to 2.2 min (24 atoms, 64 k-points) on 16 vCPUs (Intel Xeon), summing to 11 min.", "r²SCAN+U+rVV10 search for the lowest filling of the orbitals, 2 runs (12 atoms, 16 k-points, spin-polarised, light settings): 39 s to 4.6 min each on 4 vCPUs (AMD EPYC).", "r²SCAN+U+rVV10 relaxation, 5 runs (spin-polarised): from 74 s (12 atoms, 108 k-points, 8 steps) to 5.1 min (24 atoms, 192 k-points, 6 steps) on 16 vCPUs (Intel Xeon), summing to 13 min.", "r²SCAN+U+rVV10 single point (12 atoms, 81 k-points, light settings): 27 s on 4 vCPUs (Intel Xeon).", "r²SCAN+U+rVV10 single point with band energies, 3 runs (12 atoms, 384 k-points, spin-polarised): from 18 s (bands at 15 k-points) to 45 s (bands at 112 k-points) on 16 vCPUs (Intel Xeon), summing to 96 s.", "r²SCAN+U+rVV10 single point with density of states (12 atoms, 81 k-points, 648-point k-mesh for the density of states, spin-polarised): 24 s on 16 vCPUs (Intel Xeon).", "r²SCAN+U+rVV10+SOC single point with density of states (12 atoms, 81 k-points, 648-point k-mesh for the density of states): 52 s on 16 vCPUs (Intel Xeon).", "Together these used 7.8 vCPU-hours."]}}